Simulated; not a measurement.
{"formula": "NaGdRe4O16·4H2O", "space_group": "P-4n2", "property": "magnetic ordering temperature, exchange couplings and magnons", "method": {"name": "r²SCAN fit to collinear orders' energies, with a classical Monte Carlo", "program": "The DFT code and UppASD 6.0.2", "known_error": "Our tests had too few crystals with such spins to give its error."}, "notes": ["These values belong to the calculated collinear order, which may well not be the real one, and another order would have others.", "The couplings are from the energies of collinear orders, with the relaxed crystal held. 7 runs were made, in cells of up to 136 atoms. The k-meshes have 6 to 12 points.", "The values leave out spin–orbit coupling.", "The remaining notes are on the crystal's structure and ground state.", "The gap in r²SCAN is typically 20 to 30% too narrow, by our tests.", "r²SCAN can choose the wrong magnetic order, or give one to a crystal that really has none."], "caution": "The crystal's structure or ground state is in some doubt; see the notes after the results.", "values": {"curie_temperature_K": null}, "structure": {"cell": {"a": 12.476, "c": 5.731}, "sites": [["Na", "2a", 0, 0, 0], ["Gd", "2c", 0, 0.5, 0.25], ["Re", "8i", 0.0918, 0.2098, 0.4445], ["O", "8i", 0.0225, 0.141, 0.6562], ["O", "8i", 0.0511, 0.1699, 0.1696], ["O", "8i", 0.0591, 0.6463, 1.014], ["O", "8i", 0.0631, 0.3463, 0.4656], ["O", "8i", 0.1913, 0.7726, 0.5168], ["H", "8i", 0.0225, 0.7151, 0.0175], ["H", "8i", 0.1352, 0.6618, -0.0074]], "relaxed_in": "r²SCAN", "starting_structure": "a measured one from the Crystallography Open Database"}, "ground_state": {"method": "r²SCAN", "program": "dft", "energy_above_hull_meV_per_atom": 4, "magnetic_order": "ferromagnetic", "kind_of_order_is_decided_in_this_method": false}, "notes_on_the_results": {"notes": ["They are fitted to E = −Σ J e·e over pairs of unit vectors, so a positive J favours parallel spins. There are 2 couplings, out to 9.3 Å, which take in those of longer bonds. The fit misses the energies by 0.00 meV per spin, where those energies span 0.00 meV per spin. The spins are Gd 7.0 μB, by the orders' net moments.", "No coupling reaches 0.01 meV, so its spins are as good as free, and there are no values.", "The remaining notes are on the crystal's structure and ground state.", "The crystal's relaxation moved far from the starting structure.", "The magnetic order is undecided, since the lowest states are too close to rank with confidence."]}, "run_times": {"this_property": ["r²SCAN single point, 7 runs (spin-polarised): from 32 s (68 atoms, 12 k-points) to 90 s (136 atoms, 8 k-points) on 16 vCPUs (Intel Xeon), summing to 7.0 min."]}}